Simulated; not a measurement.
{"material": "amorphous SiO₂/largely crystalline HfO₂ with an oxide layer of 75% La and 25% Ga", "family": "dipole layers between amorphous silica and largely crystalline hafnia", "design": {"dopant": "La", "codopant": "Ga", "share": 25}, "added_cations_1e14_per_cm2": {"Ga": 1.81, "La": 5.44}, "method": "Learned potentials made this structure. NEP89 quenched the two films, and PET-MAD relaxed them, and then, with every mass set to 25 u, melted the middle of the stack at 5000 K, held it at 3200 K for 4.5 ps, cooled it to 1400 K in 9 ps and then to 100 K, and relaxed it. r²SCAN at 500 eV (PAW, Γ point, dipole correction) then relaxed it for up to 12 steps, towards 0.12 eV/Å. Atoms tagged 0 stayed where the potentials put them, and those tagged 2 moved as one body. The undoped stacks' and crystalline oxides' values were calculated beforehand in the DFT code, with the same PAW files. A threshold shift is the vacuum step of a blank, which is the same stack with a layer of HfO₂, less this stack's.", "check_against_measurements": "This method missed its check: for six elements, differences between mean shifts were 0.32 V off, where 0.25 was allowed and predicting no change gives 0.44. That supports a large change's direction, and not its size. The other quantities are unchecked. No measured shift was compared for Ga.", "limits": "There is no silicon channel, gate metal or fixed charge, and the layer was put at the interface by hand. The potentials have no explicit long-range electrostatics. PET-MAD's energies favour large dipoles more than r²SCAN's do, so it probably exaggerates differences between layers. The slab's free faces can set its gap. The melt's height is fixed by an assumed volume for each oxide, which the added thickness mostly repeats.", "note": "This is one small glass. Its step scatters from glass to glass by 0.6 to 1.2 V, depending on the layer, so only the mean of many is a prediction. A state's shares are as the DFT code divides it among the atoms, and another division would give other shares.", "zero_of_the_shifts": "The blank only adds HfO₂ to HfO₂, which should shift nothing, yet its vacuum step lies 0.26 ± 0.05 V from that of the stack with no layer, for an unknown cause. So the zero of these shifts is unsure by about that much, and those from the blank were mostly more negative than the measured ones.", "threshold_shift_of_all_cells_V": {"mean": -0.557, "standard_error": 0.062, "cells": 128, "mean_from_the_stack_with_no_layer": -0.292}, "r2SCAN": {"vacuum_step_hafnia_less_silica_eV": -1.167, "slab_gap_eV": 3.996, "highest_filled_state_shares": {"O": 0.95, "Si": 0.0, "Hf": 0.03, "Ga": 0.01, "La": 0.01}, "lowest_empty_state_shares": {"O": 0.41, "Si": 0.0, "Hf": 0.52, "Ga": 0.01, "La": 0.05}, "threshold_shift_V": -0.832, "largest_force_left_eV_per_angstrom": 0.609, "dopants": {"Ga": {"effective_coordination_number": 4.13, "oxygen_bond_angstrom": 1.867, "share_of_its_oxygens_on_Si": 0.12, "share_of_its_oxygens_on_Hf": 0.5}, "La": {"effective_coordination_number": 4.83, "oxygen_bond_angstrom": 2.411, "share_of_its_oxygens_on_Si": 0.35, "share_of_its_oxygens_on_Hf": 0.65}}, "Si_O_Si_bridges": 42, "oxygens_on_one_Si": 12, "O_O_bonds": 0}, "HSE06_on_that_structure": {"vacuum_step_hafnia_less_silica_eV": -1.257, "slab_gap_eV": 5.064}, "structure_from_the_learned_potentials": {"cell_angstrom": [10.5, 10.5, 29.0], "elements": "O O O O Si O O Si O O O Si O O Si O O Si O O O O O O O O O O Si O Si O Si O O Si O Si O O O O Si O Si O O Si O O Si Si Si O O Si O O O O O Si Si O Si Si O Si Si Si O O O O O O O O O O O Hf Hf O Hf Hf O O O O O O O O O O O O O Hf O Hf O Hf O O O Hf O O O O Hf O O O O O Hf O Hf O Hf Hf Hf Hf Hf Hf Hf Hf O O O Hf Hf O O Hf O O O Hf O Hf Ga La La O O O O La O O Ga O O O La La La O O O", "tags": "10111101010011110011001101001001100010001001010101010111000000010100100111211111222121211122212122222212121112221111221211211111212212222222111211111111111111111111", "positions_angstrom": [[1.407, 1.707, 10.005], [8.316, 8.392, 5.343], [6.021, 5.866, 13.294], [0.624, 10.492, 11.883], [1.209, 1.504, 11.622], [8.284, 3.942, 12.246], [6.318, 6.711, 5.164], [4.313, 3.663, 10.319], [1.421, 1.264, 5.418], [6.355, 0.523, 10.274], [6.534, 1.057, 5.843], [5.37, 5.598, 5.856], [4.055, 9.92, 10.188], [4.347, 4.847, 9.215], [8.746, 7.582, 10.754], [0.215, 2.779, 11.955], [9.181, 1.003, 5.484], [1.27, 0.757, 8.715], [7.738, 10.078, 12.406], [8.551, 1.638, 11.027], [0.269, 9.429, 5.619], [5.67, 9.144, 5.651], [7.633, 7.329, 11.906], [3.533, 7.408, 9.199], [2.613, 5.385, 7.459], [5.995, 8.444, 13.804], [7.86, 4.992, 8.02], [8.038, 2.604, 7.201], [6.126, 7.338, 12.592], [3.978, 0.631, 5.619], [2.709, 4.539, 6.075], [9.096, 6.25, 9.907], [3.76, 8.338, 10.529], [3.137, 3.019, 6.372], [5.168, 0.045, 7.916], [8.206, 8.943, 8.243], [1.047, 9.761, 9.418], [0.126, 0.5, 6.002], [1.202, 4.577, 5.483], [2.591, 0.856, 7.788], [2.434, 1.649, 12.683], [9.595, 8.329, 7.665], [6.825, 8.054, 5.926], [4.937, 7.715, 11.486], [2.78, 1.459, 6.287], [4.398, 2.117, 9.647], [8.992, 4.563, 5.681], [9.382, 3.535, 14.98], [10.44, 6.802, 5.69], [5.582, 3.876, 11.297], [10.389, 5.257, 6.164], [0.905, 9.173, 10.931], [3.793, 6.082, 8.3], [10.181, 8.165, 11.309], [9.511, 3.701, 9.823], [7.252, 0.844, 11.59], [3.939, 5.173, 5.187], [8.042, 10.459, 7.678], [7.034, 8.044, 7.555], [0.086, 0.824, 7.614], [4.993, 6.322, 7.257], [9.786, 8.22, 6.049], [7.77, 4.099, 6.671], [8.158, 8.778, 9.82], [9.235, 4.966, 8.89], [4.97, 0.59, 9.451], [6.305, 4.276, 6.012], [5.329, 0.082, 6.294], [9.215, 3.078, 11.284], [7.97, 1.132, 6.566], [10.423, 5.112, 7.798], [2.314, 8.428, 11.308], [8.232, 0.504, 16.134], [10.184, 7.15, 20.164], [5.764, 7.038, 23.781], [1.73, 10.452, 19.924], [7.873, 6.026, 19.074], [9.87, 3.545, 20.118], [7.159, 3.241, 19.383], [6.354, 1.726, 12.686], [8.526, 1.787, 22.019], [1.806, 8.784, 23.408], [4.393, 0.035, 22.308], [7.004, 0.416, 18.624], [9.64, 3.537, 22.308], [9.868, 5.43, 19.23], [5.805, 5.282, 21.825], [4.585, 3.649, 20.212], [1.292, 5.093, 18.471], [0.06, 1.07, 17.854], [8.206, 7.033, 23.834], [2.954, 0.035, 23.832], [3.278, 5.285, 22.02], [7.8, 3.927, 14.867], [0.513, 7.037, 23.78], [3.541, 9.2, 15.036], [5.764, 3.534, 23.783], [0.556, 8.783, 21.823], [2.954, 3.534, 23.836], [1.806, 5.284, 23.408], [8.205, 0.034, 23.832], [7.058, 8.784, 23.409], [5.846, 9.432, 16.787], [1.807, 1.783, 23.408], [4.763, 1.918, 18.044], [0.555, 5.285, 21.822], [2.823, 7.052, 19.817], [3.088, 0.78, 18.681], [5.016, 6.049, 19.221], [3.277, 1.786, 22.019], [8.528, 8.784, 22.019], [8.526, 5.286, 22.018], [1.372, 8.431, 19.826], [10.346, 4.824, 14.55], [1.964, 3.446, 15.638], [0.661, 10.161, 15.507], [8.205, 3.536, 23.835], [5.804, 1.777, 21.826], [6.424, 3.861, 13.067], [0.554, 1.776, 21.824], [6.478, 4.958, 19.915], [9.62, 0.13, 20.192], [7.057, 1.783, 23.41], [1.933, 8.802, 16.304], [5.942, 1.725, 19.659], [3.934, 2.863, 16.252], [3.233, 4.949, 19.206], [0.867, 5.178, 16.408], [4.392, 3.536, 22.312], [0.328, 1.723, 19.75], [2.954, 7.034, 23.833], [5.805, 8.783, 21.825], [4.515, 0.164, 20.074], [9.643, 0.036, 22.306], [7.057, 5.285, 23.41], [3.277, 8.785, 22.018], [0.514, 3.537, 23.778], [4.392, 7.037, 22.309], [5.764, 0.036, 23.781], [0.513, 0.035, 23.78], [4.368, 3.335, 14.205], [0.695, 1.685, 16.1], [0.648, 8.564, 17.976], [9.643, 7.036, 22.306], [6.518, 0.628, 16.758], [7.689, 6.268, 16.081], [9.06, 9.688, 17.949], [8.643, 8.21, 15.81], [9.7, 5.882, 17.267], [5.52, 6.933, 16.548], [2.684, 1.242, 16.613], [2.244, 4.006, 13.221], [2.975, 3.901, 11.192], [1.737, 6.87, 15.835], [5.134, 8.338, 15.456], [3.143, 9.272, 17.917], [3.791, 4.47, 17.41], [9.969, 3.371, 16.542], [4.453, 0.644, 13.685], [8.991, 9.901, 14.274], [5.082, 8.329, 18.694], [5.404, 1.478, 15.567], [2.153, 2.495, 19.217], [9.948, 2.076, 14.444]]}, "structure_after_r2SCAN": {"cell_angstrom": [10.5, 10.5, 29.0], "elements": "O O O O Si O O Si O O O Si O O Si O O Si O O O O O O O O O O Si O Si O Si O O Si O Si O O O O Si O Si O O Si O O Si Si Si O O Si O O O O O Si Si O Si Si O Si Si Si O O O O O O O O O O O Hf Hf O Hf Hf O O O O O O O O O O O O O Hf O Hf O Hf O O O Hf O O O O Hf O O O O O Hf O Hf O Hf Hf Hf Hf Hf Hf Hf Hf O O O Hf Hf O O Hf O O O Hf O Hf Ga La La O O O O La O O Ga O O O La La La O O O", "tags": "10111101010011110011001101001001100010001001010101010111000000010100100111211111222121211122212122222212121112221111221211211111212212222222111211111111111111111111", "positions_angstrom": [[1.366, 1.724, 9.966], [8.316, 8.392, 5.343], [6.268, 5.876, 13.259], [0.728, 10.527, 11.847], [1.259, 1.587, 11.598], [8.156, 3.88, 12.096], [6.318, 6.711, 5.164], [4.089, 3.706, 10.282], [1.421, 1.264, 5.418], [6.514, 0.803, 9.934], [6.534, 1.057, 5.843], [5.37, 5.598, 5.856], [4.264, 9.942, 10.272], [4.391, 4.85, 9.17], [8.877, 7.599, 10.72], [0.23, 2.82, 11.92], [9.181, 1.003, 5.484], [1.27, 0.757, 8.715], [7.1, 10.071, 12.237], [8.688, 1.493, 11.174], [0.269, 9.429, 5.619], [5.67, 9.144, 5.651], [7.828, 7.418, 11.944], [3.559, 7.437, 9.174], [2.613, 5.385, 7.459], [6.042, 8.4, 13.726], [7.86, 4.992, 8.02], [8.038, 2.604, 7.201], [6.278, 7.317, 12.528], [3.978, 0.631, 5.619], [2.709, 4.539, 6.075], [9.167, 6.254, 9.897], [3.88, 8.343, 10.494], [3.137, 3.019, 6.372], [5.168, 0.045, 7.916], [8.206, 8.943, 8.243], [1.16, 9.738, 9.389], [0.126, 0.5, 6.002], [1.202, 4.577, 5.483], [2.591, 0.856, 7.788], [2.548, 1.731, 12.558], [9.595, 8.329, 7.665], [6.825, 8.054, 5.926], [5.065, 7.656, 11.411], [2.78, 1.459, 6.287], [4.304, 2.144, 9.669], [8.992, 4.563, 5.681], [9.335, 3.191, 14.727], [10.44, 6.802, 5.69], [5.073, 4.037, 11.525], [10.389, 5.257, 6.164], [1.039, 9.216, 10.921], [3.793, 6.082, 8.3], [10.308, 8.191, 11.27], [9.452, 3.656, 9.781], [7.173, 0.942, 11.411], [3.939, 5.173, 5.187], [8.042, 10.459, 7.678], [7.034, 8.044, 7.555], [0.086, 0.824, 7.614], [4.993, 6.322, 7.257], [9.786, 8.22, 6.049], [7.77, 4.099, 6.671], [8.22, 8.784, 9.823], [9.235, 4.966, 8.89], [4.986, 0.68, 9.399], [6.305, 4.276, 6.012], [5.329, 0.082, 6.294], [9.224, 3.042, 11.272], [7.97, 1.132, 6.566], [10.423, 5.112, 7.798], [2.457, 8.471, 11.32], [7.971, 0.265, 15.694], [10.125, 6.555, 19.675], [5.936, 6.436, 23.294], [1.852, 9.992, 19.4], [7.705, 5.557, 18.572], [9.972, 2.965, 19.669], [7.272, 2.808, 19.057], [6.225, 1.848, 12.37], [8.699, 1.185, 21.532], [1.979, 8.182, 22.921], [4.565, -0.567, 21.821], [7.047, -0.098, 18.304], [9.813, 2.935, 21.821], [9.709, 4.866, 18.774], [5.977, 4.68, 21.338], [4.659, 3.113, 19.739], [1.191, 4.542, 18.057], [0.095, 0.692, 17.377], [8.378, 6.431, 23.347], [3.127, -0.567, 23.345], [3.45, 4.683, 21.533], [7.752, 3.624, 14.743], [0.686, 6.435, 23.293], [3.45, 8.727, 14.576], [5.936, 2.932, 23.296], [0.729, 8.181, 21.336], [3.127, 2.932, 23.349], [1.978, 4.682, 22.921], [8.378, -0.568, 23.345], [7.231, 8.182, 22.922], [5.536, 9.259, 16.512], [1.979, 1.18, 22.921], [4.977, 1.504, 17.527], [0.727, 4.683, 21.334], [2.486, 6.548, 19.181], [3.189, 0.306, 18.168], [4.773, 5.883, 19.502], [3.45, 1.184, 21.532], [8.701, 8.182, 21.532], [8.698, 4.684, 21.531], [1.215, 8.016, 19.259], [10.272, 4.479, 14.251], [2.036, 3.193, 15.311], [0.6, 9.849, 15.053], [8.378, 2.934, 23.348], [5.977, 1.175, 21.339], [6.309, 3.785, 13.071], [0.726, 1.174, 21.337], [6.277, 4.494, 19.354], [9.836, -0.521, 19.691], [7.23, 1.181, 22.923], [1.824, 8.407, 15.828], [6.076, 1.275, 19.258], [3.964, 2.678, 15.947], [3.031, 4.552, 18.996], [0.813, 4.84, 16.049], [4.564, 2.934, 21.825], [0.466, 1.199, 19.282], [3.127, 6.432, 23.346], [5.978, 8.18, 21.338], [4.608, -0.325, 19.566], [9.815, -0.566, 21.82], [7.23, 4.682, 22.923], [3.45, 8.183, 21.531], [0.687, 2.935, 23.29], [4.565, 6.435, 21.822], [5.937, -0.566, 23.294], [0.686, -0.567, 23.293], [4.561, 3.646, 14.249], [0.768, 1.346, 15.666], [0.5, 8.121, 17.41], [9.815, 6.433, 21.819], [6.297, 0.397, 16.388], [7.693, 6.029, 15.641], [9.01, 9.399, 17.424], [8.614, 8.004, 15.344], [9.631, 5.524, 16.865], [5.561, 6.684, 16.373], [2.73, 0.931, 16.213], [2.509, 4.157, 13.057], [2.602, 3.994, 10.852], [1.711, 6.465, 15.332], [4.997, 8.03, 15.275], [3.041, 8.797, 17.428], [3.957, 4.162, 17.319], [10.029, 2.995, 16.23], [4.662, 0.083, 13.281], [8.817, 9.771, 13.875], [5.079, 7.979, 18.454], [5.248, 1.24, 15.032], [2.273, 2.028, 18.794], [9.806, 1.722, 14.142]]}, "run_times": ["melt and quench of 2 cells with the learned potential PET-MAD, 64 runs (164 atoms): 2,234 to 7,259 s each on 4 vCPUs (AMD EPYC, Intel Xeon).", "r²SCAN relaxation, 128 runs (164 atoms): 120 to 1,363 s each on 16 vCPUs (AMD EPYC, Intel Xeon).", "HSE06 single point, 4 runs (164 atoms): 431 to 812 s each on 16 vCPUs (AMD EPYC, Intel Xeon)."]}